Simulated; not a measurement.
{"material": "HfO2 with K on 6.25% of the cation sites and compensating vacancies on 4.69% of the O sites, stress-free", "wanted": "its permittivity, stiffness and piezoelectric constants", "series": ["Fluorite oxides with 2 K on cation sites and 3 anion vacancies, in a cell of 32 formula units, stress-free: the host changes", "HfO2 with 2 X on cation sites and 3 anion vacancies, in a cell of 32 formula units, stress-free: the element X changes"], "method": "Plane-wave PAW DFT in our DFT code, at 0 K, in a neutral periodic cell of 32 formula units, Hf30K2O61, with a smooth cutoff centred at 570 eV (510 in HSE06). Structures were searched with the learned potential PET-MAD, and relaxed on the forces of r²SCAN+rVV10. The cations are in one fixed quasi-random arrangement. Vacancies and guest anions are on the lowest sites that a search of each stress-free phase found. The search for the tetragonal phase leans against forms in which Hf and Zr lose their eighth bond, so such a form can lie lower. The cell's edges are relaxed and its angles held, but for the monoclinic one. Values in r²SCAN, PBEsol, LDA and HSE06 are each relaxed again in that functional, on its own lattice. Gaps are between the last filled and the first empty level on four k-points that include Γ, after a search for lower electronic states. Optical permittivities and Born charges are by perturbation theory, on k-points that our DFT code refines. The ions' harmonic response, the stiffness and the Berry phases are by finite differences on the k-point (¼, ¼, ¼), and in HSE06 on those four points.", "definitions": "Permittivities are relative and at fixed strain, stiffnesses are at fixed field, and piezoelectric constants are the proper ones. All are those of one domain, with no part from moving walls, hopping defects or a change of phase. Axes 1, 2 and 3 are x, y and z, which lie along or near each cell's a, b and c. In the polar phase a is the long axis, and c points along the polarisation as counted from the fluorite structure. The tetragonal phase has a cell like the fluorite's, and its fourfold axis is that of its largest shift, which is usually a. d33f is along c, with the plane across it clamped. A mean is a third of the trace. The effective polar frequency is that at which one vibration with all the Born charges' strength would give the ions' part of the permittivity. The shifts are means along axis 3, for a field or a strain along it, and linearity is tested only there. Coordinations are Hoppe's effective ones.", "known_errors": ["Mean errors of r²SCAN+rVV10 against measurements at room temperature, with marks that were set beforehand: monoclinic and polar fluorites' static permittivity, 17% on 4 values (mark 25%); bulk yttria-stabilised zirconia's static permittivity, 21% on 4 values (mark 20%) and 44% on 1 change with doping, which misses; doped tetragonal and cubic films' static permittivity, 41% on 6 values (mark 25%), which misses; yttria-stabilised zirconia's optical permittivity, 9% on 1 value (mark 10%).", "For HfO2 and its alloys alone, the sizes were off by these amounts: static permittivity −31 to +145% (8 values).", "For ZrO2 and its alloys alone, the sizes were off by these amounts: static permittivity −11 to +27% (6 values); optical permittivity +9% (1 value).", "Laboratories differ by up to about half on these permittivities. Stiffnesses, piezoelectric constants, strained films and uncompensated vacancies weren't checked against measurements.", "Against denser k-meshes, in one or two doped cells, the semilocal permittivities, stiffnesses and e33 moved by 0.2% at most, and the shears' e by under 2%, but the one k-point splits tetragonal HfO2's two equal principal values by up to 6%.", "In 16 polar cells VASP, along our DFT code's patterns of shifts, differed on average by 2.9% in the ions' part of ε33, 3.7% in e33 and 0.6% in C33.", "In 3 doped hafnias, the standard deviation between two or three quasi-random arrangements was 0 to 2% in the monoclinic phase's mean static permittivity, 1 to 5% in the polar one's, 18 to 39% in the tetragonal one's and 7 to 43% in e33.", "In 5 doped zirconias, the standard deviation between two or three quasi-random arrangements was 0 to 1% in the monoclinic phase's mean static permittivity, 1 to 10% in the polar one's, 2 to 7% in the tetragonal one's and 3 to 32% in e33."], "doubts": ["Some of these results are doubtful; see the notes after them."], "phases": {"polar orthorhombic (Pca2₁)": {"mean_static_permittivity": {"r²SCAN+rVV10": 22.0, "r²SCAN": 23.2, "PBEsol": 23.8, "LDA": 22.4}, "static_permittivity_11_22_33": {"r²SCAN+rVV10": [20.2, 22.1, 23.7], "r²SCAN": [21.2, 23.3, 25.3], "PBEsol": [21.6, 24.2, 25.7], "LDA": [20.3, 22.7, 24.3]}, "mean_optical_permittivity": {"r²SCAN+rVV10": 4.59, "r²SCAN": 4.56, "PBEsol": 4.97, "LDA": 5.0}, "e33_C_per_m2": {"r²SCAN+rVV10": -1.04, "r²SCAN": -1.37, "PBEsol": -1.25, "LDA": -1.12}, "e31_C_per_m2": {"r²SCAN+rVV10": -0.79, "r²SCAN": -1.42, "PBEsol": -1.02, "LDA": -0.51}, "e32_C_per_m2": {"r²SCAN+rVV10": -1.17, "r²SCAN": -1.47, "PBEsol": -1.29, "LDA": -1.11}, "e15_C_per_m2": {"r²SCAN+rVV10": -0.03, "r²SCAN": -0.19, "PBEsol": -0.08, "LDA": 0.05}, "e24_C_per_m2": {"r²SCAN+rVV10": 0.47, "r²SCAN": 0.43, "PBEsol": 0.48, "LDA": 0.54}, "d33_pm_per_V": {"r²SCAN+rVV10": -1.8, "r²SCAN": -2.3, "PBEsol": -2.4, "LDA": -2.4}, "d31_pm_per_V": {"r²SCAN+rVV10": -0.9, "r²SCAN": -3.3, "PBEsol": -1.7, "LDA": 0.3}, "d32_pm_per_V": {"r²SCAN+rVV10": -2.4, "r²SCAN": -2.6, "PBEsol": -2.5, "LDA": -2.4}, "d15_pm_per_V": {"r²SCAN+rVV10": -0.3, "r²SCAN": -2.9, "PBEsol": -1.2, "LDA": 0.7}, "d24_pm_per_V": {"r²SCAN+rVV10": 6.3, "r²SCAN": 6.1, "PBEsol": 7.2, "LDA": 7.6}, "d33f_pm_per_V": {"r²SCAN+rVV10": -2.89, "r²SCAN": -3.96, "PBEsol": -3.71, "LDA": -3.12}, "C11_C22_C33_GPa": {"r²SCAN+rVV10": [336, 361, 366], "r²SCAN": [305, 349, 352], "PBEsol": [310, 339, 342], "LDA": [347, 363, 366]}, "C23_C13_C12_GPa": {"r²SCAN+rVV10": [126, 110, 129], "r²SCAN": [114, 91, 110], "PBEsol": [116, 100, 118], "LDA": [130, 121, 139]}, "C44_C55_C66_GPa": {"r²SCAN+rVV10": [75, 78, 87], "r²SCAN": [74, 71, 84], "PBEsol": [69, 71, 81], "LDA": [73, 80, 86]}, "Hill_bulk_and_shear_moduli_GPa": {"r²SCAN+rVV10": [199, 93], "r²SCAN": [180, 90], "PBEsol": [183, 86], "LDA": [206, 91]}, "gap_eV": {"r²SCAN+rVV10": 4.34, "r²SCAN": 4.33, "PBEsol": 3.8, "LDA": 3.79}, "lattice_constants_A": {"r²SCAN+rVV10": [5.211, 5.034, 5.099], "r²SCAN": [5.229, 5.048, 5.115], "PBEsol": [5.209, 5.035, 5.099], "LDA": [5.158, 4.993, 5.053]}, "no_value": {"HSE06": "It distorted past our own limits for counting it as that phase, or changed its variant. It ended 0.37 Å rms from the pure polar phase, with 5 atoms over 0.7 Å from its sites, and 32% of the way to the antipolar phase."}, "what_explains_them_in_r²SCAN+rVV10": {"volume_per_cation_site_A3": 33.44, "density_g_per_cm3": 9.946, "by_element": {"K": {"coordination": 7.1, "bond_A": 2.609, "bader_charge_e": 0.81, "mean_born_charge_e": 1.21, "shift_against_O_pm_per_MV_per_cm": 0.44, "shift_against_O_pm_per_percent_of_strain": -0.75}, "Hf": {"coordination": 6.4, "bond_A": 2.121, "bader_charge_e": 2.72, "mean_born_charge_e": 5.12, "shift_against_O_pm_per_MV_per_cm": 0.84, "shift_against_O_pm_per_percent_of_strain": -0.72}, "O": {"coordination": 3.2, "bond_A": 2.122, "bader_charge_e": -1.36, "mean_born_charge_e": -2.56}}, "largest_shear_stress_that_the_held_shape_leaves_GPa": 1.2, "anions'_mean_polar_shift_A": 0.167, "vacancies'_and_guest_anions'_sites": [{"what": "anion vacancy", "bonded_sites": ["Hf", "Hf", "Hf"], "nearest_dopant_A": 3.4, "nearest_vacancy_A": 2.7}, {"what": "anion vacancy", "bonded_sites": ["Hf", "Hf", "K"], "nearest_dopant_A": 2.0, "nearest_vacancy_A": 7.2}, {"what": "anion vacancy", "bonded_sites": ["Hf", "Hf", "Hf"], "nearest_dopant_A": 4.2, "nearest_vacancy_A": 2.7}], "effective_polar_frequency_per_cm": 290, "ions'_part_of_the_permittivity_33": {"linear": 19.2, "between fields of ±1 MV/cm": 19.2}, "with_the_ions_clamped": {"e33_C_per_m2": 0.33, "C33_GPa": 427}, "ions'_part_of_e33_C_per_m2": {"linear": -1.37, "between strains of ±0.5%": -1.38}}}, "tetragonal (P4₂/nmc)": {"mean_static_permittivity": {"r²SCAN+rVV10": 34.7, "r²SCAN": 31.9, "PBEsol": 44.4, "LDA": 28.9, "HSE06": 33.6}, "static_permittivity's_principal_values": {"r²SCAN+rVV10": [22.2, 26.0, 55.9], "r²SCAN": [22.9, 26.2, 46.6], "PBEsol": [23.6, 27.9, 81.8], "LDA": [22.5, 24.6, 39.5], "HSE06": [22.5, 25.4, 52.8]}, "mean_optical_permittivity": {"r²SCAN+rVV10": 4.57, "r²SCAN": 4.55, "PBEsol": 4.95, "LDA": 4.98, "HSE06": 4.28}, "gap_eV": {"r²SCAN+rVV10": 4.87, "r²SCAN": 4.88, "PBEsol": 4.31, "LDA": 4.27, "HSE06": 6.04}, "lattice_constants_A": {"r²SCAN+rVV10": [5.141, 5.1, 5.096], "r²SCAN": [5.156, 5.113, 5.109], "PBEsol": [5.138, 5.098, 5.093], "LDA": [5.09, 5.053, 5.046], "HSE06": [5.155, 5.113, 5.11]}, "share_of_Hf_and_Zr_with_eight_bonds_of_those_that_vacancies_allow": {"r²SCAN+rVV10": 0.37, "r²SCAN": 0.32, "PBEsol": 0.32, "LDA": 0.43, "HSE06": 0.32}, "no_value": {"r²SCAN+rVV10": "It's unstable against some strain, so nothing that rests on its stiffness is given."}, "what_explains_them_in_r²SCAN+rVV10": {"volume_per_cation_site_A3": 33.39, "density_g_per_cm3": 9.959, "by_element": {"K": {"coordination": 7.0, "bond_A": 2.57, "bader_charge_e": 0.81, "mean_born_charge_e": 1.21, "shift_against_O_pm_per_MV_per_cm": 0.85}, "Hf": {"coordination": 6.5, "bond_A": 2.127, "bader_charge_e": 2.73, "mean_born_charge_e": 5.16, "shift_against_O_pm_per_MV_per_cm": 0.87}, "O": {"coordination": 3.4, "bond_A": 2.134, "bader_charge_e": -1.37, "mean_born_charge_e": -2.58}}, "largest_shear_stress_that_the_held_shape_leaves_GPa": 1.2, "anions'_mean_tetragonal_shift_along_a_b_c_A": [0.19, 0.08, 0.06], "vacancies'_and_guest_anions'_sites": [{"what": "anion vacancy", "bonded_sites": ["Hf", "Hf", "Hf", "K"], "nearest_dopant_A": 2.1, "nearest_vacancy_A": 3.3}, {"what": "anion vacancy", "bonded_sites": ["Hf", "Hf", "Hf", "K"], "nearest_dopant_A": 2.1, "nearest_vacancy_A": 3.3}, {"what": "anion vacancy", "bonded_sites": ["Hf", "Hf", "Hf", "K"], "nearest_dopant_A": 2.1, "nearest_vacancy_A": 3.3}], "effective_polar_frequency_per_cm": 221, "ions'_part_of_the_permittivity_33": {"linear": 21.7, "between fields of ±1 MV/cm": 21.7}}}, "monoclinic (P2₁/c)": {"mean_static_permittivity": {"r²SCAN+rVV10": 16.7, "r²SCAN": 17.2, "PBEsol": 17.8, "LDA": 16.9, "HSE06": 16.8}, "static_permittivity's_principal_values": {"r²SCAN+rVV10": [14.3, 17.9, 18.0], "r²SCAN": [14.9, 18.4, 18.5], "PBEsol": [15.2, 18.9, 19.1], "LDA": [14.3, 18.0, 18.3], "HSE06": [14.8, 17.8, 17.8]}, "mean_optical_permittivity": {"r²SCAN+rVV10": 4.43, "r²SCAN": 4.39, "PBEsol": 4.78, "LDA": 4.81, "HSE06": 4.12}, "Hill_bulk_and_shear_moduli_GPa": {"r²SCAN+rVV10": [177, 89]}, "gap_eV": {"r²SCAN+rVV10": 4.14, "r²SCAN": 4.19, "PBEsol": 3.68, "LDA": 3.62, "HSE06": 5.3}, "lattice_constants_A": {"r²SCAN+rVV10": [5.287, 5.088, 5.202], "r²SCAN": [5.316, 5.112, 5.206], "PBEsol": [5.297, 5.098, 5.196], "LDA": [5.241, 5.048, 5.158], "HSE06": [5.324, 5.128, 5.201]}, "what_explains_them_in_r²SCAN+rVV10": {"angles_deg": [90.0, 90.0, 98.7], "volume_per_cation_site_A3": 34.59, "density_g_per_cm3": 9.614, "by_element": {"K": {"coordination": 5.1, "bond_A": 2.536, "bader_charge_e": 0.82, "mean_born_charge_e": 1.26, "shift_against_O_pm_per_MV_per_cm": 0.66}, "Hf": {"coordination": 6.4, "bond_A": 2.116, "bader_charge_e": 2.71, "mean_born_charge_e": 5.04, "shift_against_O_pm_per_MV_per_cm": 0.52}, "O": {"coordination": 3.3, "bond_A": 2.119, "bader_charge_e": -1.36, "mean_born_charge_e": -2.52}}, "largest_shear_stress_that_the_held_shape_leaves_GPa": 0.3, "vacancies'_and_guest_anions'_sites": [{"what": "anion vacancy", "bonded_sites": ["Hf", "Hf", "K"], "nearest_dopant_A": 2.1, "nearest_vacancy_A": 4.7}, {"what": "anion vacancy", "bonded_sites": ["Hf", "Hf", "K"], "nearest_dopant_A": 2.0, "nearest_vacancy_A": 2.9}, {"what": "anion vacancy", "bonded_sites": ["Hf", "Hf", "K"], "nearest_dopant_A": 2.1, "nearest_vacancy_A": 2.9}], "effective_polar_frequency_per_cm": 338, "ions'_part_of_the_permittivity_33": {"linear": 13.3, "between fields of ±1 MV/cm": 13.4}}}}, "changes": {"from": "HfO2, stress-free", "the polar phase's mean static permittivity": {"r²SCAN+rVV10": 1.1, "r²SCAN": 1.6, "PBEsol": 1.5, "LDA": 1.3, "methods_agree_on_the_sign": "yes"}, "the polar phase's e33, in C/m²": {"r²SCAN+rVV10": 0.36, "r²SCAN": -0.1, "PBEsol": 0.09, "LDA": 0.35, "methods_agree_on_the_sign": "no"}, "the polar phase's d33 with its plane clamped, in pm/V": {"r²SCAN+rVV10": 0.53, "r²SCAN": -0.86, "PBEsol": -0.29, "LDA": 0.52, "methods_agree_on_the_sign": "no"}, "the tetragonal phase's mean static permittivity": {"r²SCAN+rVV10": -44.9, "r²SCAN": -90.2, "PBEsol": -41.0, "LDA": -27.3, "HSE06": -47.7, "methods_agree_on_the_sign": "yes"}, "the monoclinic phase's mean static permittivity": {"r²SCAN+rVV10": -0.6, "r²SCAN": -0.4, "PBEsol": -0.4, "LDA": -0.6, "HSE06": -0.2, "methods_agree_on_the_sign": "too close to tell"}}, "r²SCAN+rVV10_structure_of_the_polar_phase": {"cell_A": [[10.422, 0.0, 0.0], [0.0, 10.068, 0.0], [0.0, 0.0, 10.199]], "fractional_positions": {"K": "0.9902 0.0211 0.9922; 0.7380 0.5278 0.7638", "Hf": "0.9868 0.9870 0.5159; 0.0223 0.7477 0.7531; 0.0187 0.7621 0.2417; 0.9884 0.4904 0.9959; 0.9784 0.4867 0.5002; 0.0117 0.2595 0.7560; 0.0085 0.2650 0.2520; 0.7738 0.9716 0.7401; 0.7476 0.9904 0.2519; 0.7488 0.7620 0.0130; 0.7352 0.7585 0.4905; 0.7695 0.4958 0.2548; 0.7412 0.2494 0.0207; 0.7316 0.2596 0.5104; 0.5057 0.9887 0.9842; 0.4769 0.9969 0.4973; 0.4971 0.7559 0.7336; 0.5122 0.7529 0.2441; 0.4922 0.4823 0.0035; 0.4866 0.4899 0.5054; 0.5075 0.2617 0.7477; 0.5187 0.2603 0.2598; 0.2593 0.9875 0.7598; 0.2710 0.9873 0.2246; 0.2395 0.7534 0.9951; 0.2314 0.7580 0.4931; 0.2661 0.4817 0.7509; 0.2654 0.4941 0.2474; 0.2412 0.2554 0.0092; 0.2384 0.2593 0.4918", "O": "0.8633 0.8324 0.8630; 0.8812 0.8305 0.6199; 0.8655 0.8867 0.3780; 0.8716 0.8501 0.1371; 0.9570 0.5772 0.8203; 0.8150 0.5835 0.5252; 0.9411 0.5880 0.3083; 0.8137 0.5829 0.0541; 0.8933 0.3003 0.9006; 0.8889 0.3396 0.6221; 0.8625 0.3482 0.3756; 0.8856 0.3712 0.1318; 0.9623 0.0683 0.7246; 0.8076 0.0784 0.5506; 0.8597 0.1321 0.1741; 0.6189 0.8369 0.8677; 0.6295 0.8894 0.6246; 0.6023 0.8921 0.3740; 0.6355 0.8930 0.1203; 0.5767 0.6556 0.5727; 0.6900 0.6738 0.3048; 0.5732 0.6512 0.0689; 0.6144 0.3467 0.8948; 0.6184 0.3822 0.6241; 0.6193 0.3983 0.3779; 0.6353 0.3896 0.1351; 0.7120 0.0898 0.8883; 0.5673 0.1464 0.5909; 0.6602 0.1487 0.3480; 0.5871 0.1394 0.1053; 0.3726 0.8531 0.8696; 0.3778 0.8627 0.6164; 0.3622 0.8575 0.3656; 0.3933 0.8556 0.1151; 0.4629 0.5752 0.8177; 0.3265 0.5974 0.5791; 0.4359 0.5892 0.3222; 0.3240 0.5825 0.0692; 0.3668 0.3515 0.8773; 0.3789 0.3540 0.6244; 0.3658 0.3628 0.3771; 0.3864 0.3475 0.1277; 0.4449 0.0835 0.8157; 0.2984 0.0974 0.5858; 0.3943 0.1136 0.3416; 0.3428 0.0843 0.0550; 0.1295 0.8757 0.8681; 0.1340 0.8900 0.6223; 0.1101 0.8948 0.3739; 0.1476 0.8732 0.1274; 0.2018 0.6516 0.8184; 0.0742 0.6468 0.5716; 0.1866 0.6584 0.3202; 0.0727 0.6524 0.0697; 0.1286 0.3913 0.8782; 0.1357 0.3703 0.6264; 0.1226 0.3952 0.3706; 0.1287 0.3870 0.1240; 0.1753 0.1491 0.8462; 0.0662 0.1573 0.4395; 0.1459 0.1447 0.1761"}}, "notes_on_the_results": {"doubts": ["In every method the polar cell lies 32 to 33% of the way from the pure phase to the antipolar phase, so its piezoelectric constants can be far from an undistorted one's.", "In every method the tetragonal cell has distorted with the cell's own period, and only 32 to 43% of the Hf and Zr that could have eight bonds keep them. That can halve its permittivity.", "In r²SCAN+rVV10 the tetragonal cell would deform if it were wholly free, so its permittivity is only that of a held cell. The other methods weren't tested for that."]}, "run_times": ["one phase's search with PET-MAD, and its r²SCAN+rVV10 relaxations in our DFT code, 6 runs (93 atoms): 800 to 6,823 s each on 8 vCPUs (AMD EPYC, Intel Xeon).", "r²SCAN+rVV10 relaxations and responses to fields and strains, for 3 phases, in our DFT code (93 atoms): 4,077 s on 16 vCPUs (AMD EPYC).", "the phases relaxed again in r²SCAN, in our DFT code, with steps from PET-MAD (93 atoms): 198 s on 8 vCPUs (Intel Xeon).", "r²SCAN relaxations and responses to fields and strains, for 3 phases, in our DFT code (93 atoms): 10,027 s on 16 vCPUs (Intel Xeon).", "the phases relaxed again in PBEsol, in our DFT code, with steps from PET-MAD (93 atoms): 127 s on 8 vCPUs (AMD EPYC).", "PBEsol relaxations and responses to fields and strains, for 3 phases, in our DFT code (93 atoms): 1,665 s on 16 vCPUs (AMD EPYC).", "the phases relaxed again in LDA, in our DFT code, with steps from PET-MAD (93 atoms): 299 s on 8 vCPUs (Intel Xeon).", "LDA relaxations and responses to fields and strains, for 3 phases, in our DFT code (93 atoms): 1,609 s on 16 vCPUs (Intel Xeon).", "HSE06 relaxations and responses to fields and strains, for 3 phases, in our DFT code (93 atoms): 515 s on one H100."]}